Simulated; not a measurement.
{"property": "XPS core-level shifts at a defect", "host": "zinc-blende GaAs", "formula": "GaAs", "space_group": "F-43m", "defect": "Ga on a site of As next to an interstitial H", "symbol": "Ga_As–H_i(-1)", "charge": -1, "series": ["Core-level shifts of the host's atoms around an interstitial guest next to Ga on a site of As in zinc-blende GaAs"], "method": "Every value is calculated by DFT, and not measured, in the plane-wave PAW program VASP 6.6.1. The cell has 216 sites, on a lattice from r²SCAN in our DFT code, with one mean-value k-point, a cutoff of 410 eV, a finer grid for the density than usual and the PAW files As_GW, Ga_GW and H. The Ga that gets a hole has Ga_d_GW instead, whose d shell is in the valence, both with the hole and without, but not in the relaxation or the table of atoms. The start is the lowest state of this charge in an earlier search of many sites, shapes and spins, in r²SCAN and HSE06. Its relaxation is in the meta-GGA r²SCAN, as a closed shell. That state's bonds, charges and core levels are used to choose at most three atoms, within 5.5 Å of the defect. On that structure, r²SCAN, the screened hybrid HSE06 and the GGA PBEsol give each one's binding energy as the difference of two total energies (ΔSCF), without and with a whole core hole. Its electron leaves the cell, the valence electrons relax, and the atoms and the other core electrons are held. The hole has no spin, and there is no spin–orbit coupling. Such an energy holds a constant of the PAW file, so only its shift is given, from a reference in the same supercell. Our own code aligns each cell with the perfect one by its far atoms' core levels, and takes out the potential of a charged defect's images, as Kumagai and Oba's point charges (Phys. Rev. B 89, 195205) in the crystal's calculated static permittivity. Bader charges are from critic2, with the smooth valence density summed in the whole density's basins, so they can differ from all-electron ones. The warm-ups start from neutral atoms' density, which in a charged cell draws a harmless warning from VASP's mixer (BRMIX).", "definitions": "A positive shift is to a higher binding energy. It's that between two peaks of one sample, with one Fermi level, in the limit of few defects. A defect that moves the Fermi level also moves all the peaks together, which isn't counted. A charged defect's own potential is counted, with no screening by free carriers or by a nearby defect of the other sign. The initial-state part is from the Kohn–Sham core level in the ground state, and the screening part is the rest, which is negative where the electrons screen the hole better than at the reference. The final state is the one that an SCF with a closed shell reached, and there are no satellites, widths or intensities. Few atoms lie beside a dilute defect, so a shift doesn't show that its peak could be seen. A small v is a vacancy.", "lab_check": "This method missed its lab check, whose mark was a mean miss of 25%. On 36 shifts of a host's atom with one or two known bonds changed, r²SCAN's mean miss was 0.63 eV, or 56% of the measured shifts' mean size (59% in HSE06 and 52% in PBEsol). Of the 34 that were measured at 0.3 eV or more, it gave 33 the right sign and 1 almost no shift, but it gave the smaller shift of Si–H in silicon the wrong sign. All are lines of O, C, Si, Ge or As, so no metal's line was checked, and none was measured at a lone defect in a bulk crystal. They are of the same bond at a surface, at an interface or in a film, where its strain, screening and charge differ. Our shift was too large in 13 of the 14 where our defect was charged (mostly O–H), and too small in 15 of the 22 where it was neutral. On 6 shifts between two forms of a guest, mostly in heavily doped or implanted samples, r²SCAN's mean miss was 2.55 eV (89%), with every sign right. Most of that miss is from two shifts in SiO₂ between forms of opposite charge, which it made about 2.5 times too large.", "known_error": "In our tests in r²SCAN, a cell about twice as large moved 35 shifts at 16 charged defects by a mean 0.02 eV (1.5% of their mean size) and at most 0.08, and 12 shifts at 6 neutral ones by a mean 0.04 eV (6%) and at most 0.15, at a deep defect in silicon. A cutoff of 600 eV with harder PAW files for the light elements moved 20 shifts by a mean 0.01 eV (0.7%). Like atoms' core levels in the perfect cells differ by up to 0.04 eV, and mostly by under 0.01, so a shift of under 0.1 eV means little. Searching 61 defects again, with three times the random moves, found a lower state at 7 of their 183 stable charges (4%).", "notes": ["H has no core level.", "With one k-point, atoms that should be alike beside a deep defect in silicon can differ in their places and shifts, and the most shifted of them is the one given. This host's narrow gap probably gives it the same error.", "This PAW file for As freezes the shallow 3d shell that holds the hole, which can put its shifts off, above all beside O or F. "], "lines": [{"line": "Ga 2p", "atom": "Ga1", "which": "part of the defect itself, on no site of Ga's own or sharing one", "neighbours_in_r²SCAN": "1 H at 1.67 Å and 4 Ga at 2.35 to 3.00 Å", "Bader_charge_in_r²SCAN_e": 0.12, "against": "the line of Ga in the perfect crystal", "shift_eV": {"r²SCAN": -1.42, "HSE06": -1.46, "PBEsol": -1.24}, "agreement_between_methods": "The three methods agree on the sign. They span 0.22 eV, or 16% of their mean size.", "parts_in_r²SCAN_eV": {"initial_state": -1.19, "screening": -0.23}, "alignment_and_images_included_in_r²SCAN_eV": -0.16, "reference_sites_in_r²SCAN": [{"neighbours": "4 As at 2.45 Å", "Bader_charge_e": 0.67}]}, {"line": "As 3d", "atom": "As16", "which": "of the As at and around the defect, the one with the largest initial-state shift, which is on or near a site of its own, 3.9 Å from the nearest part of the defect", "neighbours_in_r²SCAN": "4 Ga at 2.42 to 2.45 Å", "Bader_charge_in_r²SCAN_e": -0.67, "against": "the line of As in the perfect crystal", "shift_eV": {"r²SCAN": -0.37, "HSE06": -0.38, "PBEsol": -0.34}, "agreement_between_methods": "The three methods agree on the sign. They span 0.04 eV, or 11% of their mean size.", "parts_in_r²SCAN_eV": {"initial_state": -0.36, "screening": -0.01}, "alignment_and_images_included_in_r²SCAN_eV": -0.16, "reference_sites_in_r²SCAN": [{"neighbours": "4 Ga at 2.45 Å", "Bader_charge_e": -0.67}]}], "structure_in_r²SCAN": {"shape": "One Ga lies on a 4-fold site of As, with 1 H at 1.67 Å and 4 Ga at 2.35 to 3.00 Å. One H lies between the sites, with 2 Ga at 1.63 to 1.67 Å. Those two atoms are 1.67 Å apart.", "largest_force_eV_per_Å": 0.03, "triplet_above_the_closed_shell_at_this_structure_and_k_point_eV": 1.37, "primitive_cell_Å": ["2.8340 -2.8341 0.0000", "-2.8340 0.0000 -2.8340", "2.8340 2.8341 0.0000"], "supercell_matrix": [[3, 6, 3], [3, 0, 3], [3, 0, -3]], "nearest_image_Å": 17}, "run_times": ["r²SCAN relaxation in VASP, with core levels and a triplet's single point (217 atoms): 2,524 s on 16 vCPUs (AMD EPYC).", "r²SCAN relaxation of the perfect cell in VASP, with core levels (216 atoms): 655 s on 16 vCPUs (AMD EPYC).", "r²SCAN single point in VASP, and its Bader charges in critic2, 2 runs (216 to 217 atoms): 897 to 976 s each on 16 vCPUs (AMD EPYC).", "r²SCAN single points without a core hole and with each, in VASP, from a semilocal warm-up, 4 runs (216 to 217 atoms): 730 to 1,392 s each on 16 vCPUs (AMD EPYC, Intel Xeon).", "HSE06 single point without a core hole, in VASP, from a semilocal warm-up, 4 runs (216 to 217 atoms): 1,531 to 4,522 s each on 16 vCPUs (AMD EPYC, Intel Xeon).", "HSE06 single point with a core hole, in VASP, from a semilocal warm-up, 4 runs (216 to 217 atoms): 1,573 to 4,501 s each on 16 vCPUs (AMD EPYC, Intel Xeon).", "PBEsol single points without a core hole and with each, in VASP, from a semilocal warm-up, 4 runs (216 to 217 atoms): 330 to 630 s each on 16 vCPUs (AMD EPYC, Intel Xeon).", "PBEsol single point without a core hole, in VASP, from a semilocal warm-up (216 atoms): 140 s on 16 vCPUs (Intel Xeon)."]}